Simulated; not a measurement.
{"formula": "Mo0.25Ir0.75O2", "space_group": "P4_2/mnm", "property": "random alloy", "of": {"alloy": "Mo1-xIrxO2", "x": 0.75}, "method": {"name": "r²SCAN+U (U = 2.7 eV on Mo) on a special quasirandom cell of 60 atoms, at 0 K and without the entropy of mixing", "program": "The DFT code, and icet 4.0 for the arrangement", "known_error": "We have no test on such alloys, and in our tests on eight alloys of two metals, the mixing energy missed the measured or fitted one by 17 meV per atom on average, and by 48 in Cu–Au."}, "notes": ["r²SCAN+U can choose the wrong magnetic order for an end member, or give one to a crystal that really has none.", "Spin–orbit coupling is left out, though it is strong on Ir, and can change or remove the moments, and with them the order and any gap.", "The distances are means over each shared site's 6 nearest atoms.", "The formation energy is relative to fcc Ir, Mo's fitted energy and O₂'s fitted energy."], "caution": "Some of these results are doubtful; see the notes after them.", "structure": {"cell": {"a": 4.532, "c": 3.166}, "sites": [[{"Mo": 0.25, "Ir": 0.75}, "2a", 0, 0, 0], ["O", "4f", 0.307, 0.307, 0]], "relaxed_in": "r²SCAN+U", "starting_structure": "one between the relaxed MoO2 and IrO2, both begun in the structure of MoO2, which is a calculated one from the Materials Project"}, "values": {"mixing_energy_meV_per_atom": 11.4, "interaction_parameter_eV_per_shared_site": 0.182, "formation_energy_eV_per_atom": -1.287, "net_spin_moment_μB_per_atom": 0.09, "mean_sizes_of_spin_moments_in_atomic_spheres_μB": {"Ir": 0.11, "Mo": 1.04, "O": 0.06}, "density_g_per_cm3": 10.22, "volume_Å3_per_atom": 10.84, "volume_above_vegards_law_percent": 0.0, "mean_nearest_neighbour_distances_Å": {"Mo–O": 2.01, "Ir–O": 1.99}}, "ground_state": {"method": "r²SCAN+U", "program": "dft", "energy_above_hull_meV_per_atom": 11}, "notes_on_the_results": {"notes": ["The mixing energy takes the end members on the cell's own k-points, and would be 11.5 meV per atom with them on their usual meshes. In our tests on small cells of metals, the k-points left errors of up to 4 meV per atom in the mixing energy.", "The cell's spins were started in the ferromagnetic order that was found for MoO2, with its ions' orbitals filled as in the end members. No other start was tried, so a lower state may exist, and a real alloy's spins may be disordered. The mixing energy is taken from each end member's own lowest state, which for IrO2 has no moments.", "Of its spins, 5 of the 5 on Ir ended against the net moment, and none had turned over.", "The cell comes out as a metal with its U, which suits insulators: a U favours moments, and an order of charges or orbitals that would open a gap can be missed.", "The structure is the supercell's average, in MoO2's symmetry, and the atoms lie up to 0.04 Å from its sites. A learned potential took the relaxation's first steps, and DFT finished it."]}, "run_times": {"this_property": ["r²SCAN+U single point, 32 runs: from 3 s (6 atoms, 72 k-points, spin-polarised, light settings) to 52 s (24 atoms, 324 k-points, spin-polarised) on 4 vCPUs, summing to 6.0 min.", "r²SCAN+U single point, 4 runs (spin-polarised): from 5 s (6 atoms, 1,296 k-points) to 19 s (24 atoms, 324 k-points) on 16 vCPUs (AMD EPYC), summing to 38 s.", "r²SCAN+U search for the lowest filling of the orbitals, 3 runs (6 atoms, 54 k-points, spin-polarised, light settings): 5 s to 1.7 min each on 4 vCPUs (Intel Xeon), summing to 2.0 min.", "r²SCAN+U relaxation, 3 runs (6 atoms, spin-polarised): from 12 s (512 k-points, 3 steps) to 19 s (192 k-points, 5 steps) on 4 vCPUs, summing to 50 s.", "r²SCAN+U relaxation, 4 runs (spin-polarised): from 8 s (12 atoms, 175 k-points, 7 steps) to 18 s (24 atoms, 128 k-points, 7 steps) on 16 vCPUs (AMD EPYC), summing to 48 s.", "r²SCAN+U single point with band energies, 2 runs (6 atoms, 1,296 k-points, spin-polarised): 13 s (bands at 15 k-points) and 33 s (bands at 282 k-points) on 4 vCPUs.", "The learned potential PET-MAD, first guess at the structure, which DFT may not use (6 atoms): 9 s on 4 vCPUs (Intel Xeon).", "r²SCAN single point, 10 runs: from 4 s (6 atoms, 432 k-points, light settings) to 18 s (12 atoms, 216 k-points, spin-polarised, light settings) on 4 vCPUs, summing to 94 s.", "r²SCAN single point, 2 runs: 4 s (12 atoms, 216 k-points, spin-polarised, light settings) and 12 s (6 atoms, 1,680 k-points) on 16 vCPUs (AMD EPYC).", "r²SCAN relaxation, 2 runs (6 atoms, 588 k-points, spin-polarised): 7 s (5 steps) and 7 s (6 steps) on 16 vCPUs (AMD EPYC).", "r²SCAN single point with band energies (6 atoms, 1,408 k-points, bands at 312 k-points): 11 s on 4 vCPUs (AMD EPYC).", "The learned potential PET-OMat, relaxations of the shaken end members, with the choice of their supercell (60 atoms): 30 s on 4 vCPUs (Intel Xeon).", "icet and the learned potential PET-OMat, search for a special quasirandom structure, and its relaxation to start DFT from (60 atoms): 21 s on 4 vCPUs (Intel Xeon).", "r²SCAN+U relaxation (60 atoms, 4×4×4 k-mesh, spin-polarised, 5 steps): 6.2 min on 16 vCPUs (AMD EPYC).", "r²SCAN+U single point, 2 runs (spin-polarised): 26 s (6 atoms, 1,680 k-points) and 9.1 min (60 atoms, 168 k-points) on 16 vCPUs (AMD EPYC).", "Together these used 5.5 vCPU-hours.", "Its runs, timed or not, include those on its pure end members."]}}